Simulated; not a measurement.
{"formula": "Sr3Sc4O9", "space_group": "R3", "property": "surface energy and band edges", "of": {"face": "(0 1 -1 2)", "terminations": ["O, with Sr at 0.19 Å and ScO at 0.89 Å beneath it as cut", "SrO, with O at 0.53 Å beneath it as cut"]}, "method": {"name": "r²SCAN on a slab", "program": "dft"}, "notes": ["Those differ slightly, which adds to the error of any difference between the runs, and can by itself fail a check.", "The slab's two sides differ, so its energy and stress are their means, and any pair of numbers is in the order of the terminations.", "The slab is bare and stoichiometric. A learned potential (PET-OMat) chose its cut.", "The remaining notes are on the crystal's structure and ground state.", "The gap in r²SCAN is typically 20 to 30% too narrow, by our tests."], "caution": "Some of these results are doubtful; see the notes after them.", "structure": {"cell": {"a": 5.671, "c": 23.6}, "sites": [["Sr", "3a", 0, 0, 0], ["Sr", "3a", 0, 0, 0.1686], ["Sr", "3a", 0, 0, 0.5774], ["Sc", "3a", 0, 0, 0.3029], ["Sc", "3a", 0, 0, 0.4276], ["Sc", "3a", 0, 0, 0.7415], ["Sc", "3a", 0, 0, 0.8669], ["O", "9b", 0.0127, 0.5733, 0.0294], ["O", "9b", 0.1068, 0.3347, 0.9182], ["O", "9b", 0.1151, 0.7735, 0.4763]], "relaxed_in": "r²SCAN", "starting_structure": "a calculated one from the Alexandria database", "slab": {"atoms": 80, "thickness_A": 22.7, "surface_cell": {"a": 5.67, "b": 8.52, "gamma": 90.0}}}, "values": {"mean_surface_energy_J_per_m2": null, "ionisation_energy_eV": null, "electron_affinity_eV": null}, "ground_state": {"method": "r²SCAN", "program": "dft", "energy_above_hull_meV_per_atom": 39, "magnetic_order": "none"}, "notes_on_the_results": {"notes": ["As cut, the slab has an electric field inside, from a polar cut or from charge that passes between its sides, and it wasn't relaxed. Another termination of this face needn't have one. Such a field tilts a slab's levels, and makes its energy depend on its thickness. So its figures are unreliable, and none is given as a value.", "The cut breaks 10.3 Sr–O (2.50 to 2.93 Å) and 6.2 Sc–O (2.05 to 2.06 Å) bonds per nm², besides 10.3 Sr–O (3.18 to 3.30 Å) contacts, for the two new faces together."], "on_the_method": {"known_error": "None applies, since it gives no value."}}, "run_times": {"this_property": ["The learned potential PET-OMat, first guess at the structure, which DFT may not use (16 atoms): 7 s on 4 vCPUs (Intel Xeon).", "The learned potential PET-OMat, screening and relaxations of candidate slabs, 6 runs (at most 128 atoms): from 2.1 min (1 face) to 7.5 min (14 faces) on 16 vCPUs, summing to 22 min.", "r²SCAN single point, 22 runs: from 14 s (32 atoms, 32 k-points) to 12 min (144 atoms, 30 k-points, cell with vacuum) on 16 vCPUs (AMD EPYC), summing to 53 min.", "r²SCAN single point, 6 runs (16 atoms): from 12 s (4×4×4 k-mesh) to 25 s (64 k-points) on 4 vCPUs, summing to 2.1 min.", "r²SCAN single point (192 atoms, 25 k-points, cell with vacuum): 9.1 min on 32 vCPUs (AMD EPYC).", "r²SCAN single point, 2 runs (48 atoms, cell with vacuum): 28 s (16 k-points) and 97 s (100 k-points) on 16 vCPUs (AMD EPYC).", "r²SCAN relaxation in a fixed cell, 4 runs (6 k-points, cell with vacuum): from 49 s (48 atoms, 7 steps) to 78 s (80 atoms, 8 steps) on 16 vCPUs (AMD EPYC), summing to 4.2 min.", "r²SCAN single point with band energies, 2 runs (80 atoms, 8 k-points, bands at 22 k-points, cell with vacuum): 2.0 to 2.5 min each on 16 vCPUs (AMD EPYC).", "r²SCAN single point with band energies, 2 runs (16 atoms, bands at 1 k-point): 7 s (25 k-points) and 9 s (32 k-points) on 4 vCPUs (AMD EPYC).", "HSE06 single point with band energies (16 atoms, 25 k-points, bands at 4 k-points): 15 s on 16 vCPUs (AMD EPYC).", "HSE06 single point (48 atoms, 6 k-points, cell with vacuum): 13 min on 16 vCPUs (AMD EPYC).", "Together these used 31 vCPU-hours.", "These runs were for 10 cuts of its faces together."]}}